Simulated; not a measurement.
{"formula": "PdGeS3", "space_group": "C2/m", "property": "electronic permittivity and Born charges", "method": {"name": "HSE06 perturbation theory, with the ions held, on the structure from r²SCAN+rVV10", "program": "dft", "known_error": "In our tests of HSE06 on 19 crystals without moments, the electronic permittivity was typically 2% from the measured one, and at worst 35% too low."}, "notes": ["The indices and the reflectance, at normal incidence, hold well below the gap and above the vibrations, and the polarisability is by Clausius and Mossotti's relation. A single permittivity is a mean over directions, and the single index and the reflectance follow from the mean electronic permittivity. The principal indices are listed lowest first, and the birefringence is their spread.", "Tensors have x along a and y in the plane of a and b, and a Born tensor is that of the atom at its site's listed position, with a row for each direction of the field. An element's sites are numbered in the structure's order.", "The structure's stability wasn't tested in HSE06.", "The remaining notes are on the crystal's structure and ground state.", "The gap in r²SCAN+rVV10 is typically 20 to 30% too narrow, by our tests."], "caution": "Some of these results are doubtful; see the notes after them.", "values": {"electronic_permittivity": 6.47, "refractive_index": 2.54, "principal_refractive_indices": [2.208, 2.466, 2.91], "birefringence": 0.702, "reflectance_below_the_gap": 0.19, "electronic_polarisability_Å3_per_formula_unit": 16.5, "electronic_permittivity_tensor": [[4.89, 0, 0.13], [0, 8.47, 0], [0.13, 0, 6.06]], "born_charges_e": [{"site": "Pd", "mean": 0.84, "tensor": [[0.08, 0, 0.05], [0, 2.04, 0], [0.12, 0, 0.39]]}, {"site": "Ge", "mean": 2.55, "tensor": [[1.94, 0, 0], [0, 3.09, 0], [0.06, 0, 2.63]]}, {"site": "S1", "mean": -1.5, "tensor": [[-0.56, 0, -0.1], [0, -2.66, 0], [-0.14, 0, -1.27]]}, {"site": "S2", "mean": -0.95, "tensor": [[-0.59, 0, 0.29], [0, -1.28, 0], [0.36, 0, -0.98]]}, {"site": "S3", "mean": -0.94, "tensor": [[-0.87, 0, -0.24], [0, -1.18, 0], [-0.4, 0, -0.77]]}]}, "structure": {"cell": {"a": 14.185, "b": 3.462, "c": 9.102, "beta": 106.76}, "sites": [["Pd", "4i", 0.1137, 0, 0.4724], ["Ge", "4i", 0.4145, 0, 0.1917], ["S", "4i", 0.1289, 0, 0.9679], ["S", "4i", 0.3227, 0, 0.3543], ["S", "4i", 0.4221, 0, 0.7073]], "relaxed_in": "r²SCAN+rVV10", "starting_structure": "a calculated one from the Materials Project"}, "ground_state": {"method": "r²SCAN+rVV10", "program": "dft", "energy_above_hull_meV_per_atom": 0, "magnetic_order": "none"}, "notes_on_the_results": {"notes": ["Where the gap without exact exchange is narrow or closed, as it is here, HSE06's electronic permittivity can be far off."]}, "run_times": {"this_property": ["HSE06 single point (10 atoms, 25 k-points): 33 s on 16 vCPUs (Intel Xeon).", "HSE06 DFPT permittivity and Born charges with their ground state (10 atoms, 25 k-points): 5.9 min on 16 vCPUs (AMD EPYC).", "HSE06 DFPT permittivity and Born charges with their ground state (10 atoms, 96 k-points): 47 min on 32 vCPUs (AMD EPYC).", "r²SCAN DFPT permittivity and Born charges with their ground state, 2 runs (10 atoms): 39 s (25 k-points) and 2.7 min (81 k-points, 160-point k-mesh for the field's response in a reduced basis) on 16 vCPUs (Intel Xeon).", "Together these used 28 vCPU-hours."]}}